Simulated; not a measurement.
{"material": "amorphous Nb₀.₉Zr₀.₁O₂.₄₅ on monolayer WSe₂", "family": "amorphous insulators on monolayer channels", "design": {"channel": "WSe2", "host": "Nb", "guest": "Zr", "share": 0.1, "nitrogen": 0}, "what": "one periodic stack of amorphous Nb₀.₉Zr₀.₁O₂.₄₅ and monolayer WSe₂, with two interfaces", "formula": "Nb30W12Zr3H8O85Se24", "method": "A stack is periodic, with one perfect trigonal prismatic sheet of 12 formula units between the two faces of a film of the insulator. The film was melted and quenched alone by the learned potential PET-MAD, with every mass set to 25 u, and four hydrogens on each face, which extra anions balance (two H₂O in an oxide). Restraints kept it within 21 Å, the anions apart, and each hydrogen on an anion near its face. That potential, with D3's dispersion, laid the sheet on the film and set the stack's height. Then r²SCAN+rVV10 relaxed its atoms for up to about eight steps at Γ, and r²SCAN at one other k-point lined up the sheet and the film's middle by the potentials at their atoms. The insulator's edges are medians over 6 cells of the glass alone, which PET-MAD quenched and r²SCAN relaxed. They are from PBE0 with 1/ε∞ of exact exchange, in one snapshot of PET-MAD's zero-point and 300 K vibrations. The sheet is cut from the 2H crystal, as r²SCAN+rVV10 relaxes that. Its edges are the free sheet's in HSE06, each moved as spin–orbit coupling moves r²SCAN's. The code is our DFT code, but for the crystal, the spin–orbit shifts and the glass's ε∞, which are VASP's.", "check_against_measurements": {"summary": "This method failed its check, against 20 barriers for holes by photoemission on MoS₂ and WS₂ of one or more layers. A change of insulator was 1.31 eV off (root mean square), where 0.5 was allowed and predicting no change gives 1.28. The values were 1.0 eV off, and the worst, one each of TiO₂ and ZnO, 2.5 eV. Three changes of channel on silica were 0.95 eV off, against 0.57. Six conduction edges by internal photoemission were from 0.4 eV too low to 1.4 eV too high. These figures are from before hydrogen was tethered to the anions in the melt. The channel's gap, which the barrier for electrons subtracts, is unchecked, as are the density, the permittivity and the bonds.", "properties": {}}, "caveats": ["The barriers rest on the dipoles of the film's faces, which the potential and the assumed amount of hydrogen set, and the standard errors leave that out. The potential feels no long-range field, and nothing keeps a film unpolarised. So a stack's barriers are for the film's middle, between faces whose own can differ by 2 eV. An insulator that is grown on a sheet may meet it quite differently, and its screening of the sheet's gap isn't included.", "A stack has a gap if r²SCAN gives it over 0.3 eV at its one k-point. The others are averaged in, and the mean is unsound if they are the majority.", "By our own rule, a cell is partly crystallised if its cations' strongest Bragg peak is over half a perfect crystal's. Glassy ones have 0.15 to 0.4 of it, and some lie between.", "The hybrid's gaps of these glasses can miss those of real films by about 2 eV either way. Silica's is 9.9 eV against a measured 8.9 (Afanas'ev and Stesmans, 2000).", "The quick quench leaves defects in some films, such as molecules of water, or silicon with under four anions."], "this_stack": {"electron_barrier_ev": -0.707, "hole_barrier_ev": 4.324, "r2scan_gap_at_one_k_point_ev": 0.692}, "mean_of_all_stacks": {"electron_barrier_ev": -0.412, "hole_barrier_ev": 4.029, "percent_with_a_gap": 100.0}, "partly_crystallised": false, "strongest_bragg_peak_of_the_cations": 0.222, "closest_pair_across_without_hydrogen": {"atoms": "Se–O", "angstrom": 3.06}, "hydrogens_on_no_anion": 0, "oxygens_with_two_or_more_hydrogens": 0, "quench_ps": 13.8, "structure_from_learned_potential": {"lattice_angstrom": [[11.424, 0.0, 0.0], [-5.712, 9.894, 0.0], [0.0, 0.0, 27.058]], "sites_fractional": [["W", 0.1499, 0.654, 0.0572], ["Se", 0.8164, 0.3214, 0.9956], ["Se", 0.8153, 0.3192, 0.1181], ["W", 0.3173, 0.988, 0.057], ["Se", 0.9809, 0.6521, 0.9969], ["Se", 0.9831, 0.654, 0.1188], ["W", 0.1496, 0.1545, 0.0567], ["Se", 0.8168, 0.8205, 0.9956], ["Se", 0.8165, 0.8213, 0.1188], ["W", 0.3168, 0.4883, 0.0563], ["Se", 0.9828, 0.154, 0.9953], ["Se", 0.9835, 0.1542, 0.1182], ["W", 0.4843, 0.8213, 0.0574], ["Se", 0.149, 0.4877, 0.9953], ["Se", 0.1504, 0.4877, 0.1178], ["W", 0.4831, 0.3212, 0.0564], ["Se", 0.1495, 0.9867, 0.996], ["Se", 0.1501, 0.9882, 0.1181], ["W", 0.6498, 0.6547, 0.0572], ["Se", 0.3163, 0.3207, 0.9949], ["Se", 0.3167, 0.3222, 0.1172], ["W", 0.8162, 0.9872, 0.057], ["Se", 0.4842, 0.6553, 0.9953], ["Se", 0.4825, 0.6537, 0.1186], ["W", 0.6493, 0.1539, 0.0566], ["Se", 0.3178, 0.8209, 0.9965], ["Se", 0.3168, 0.8213, 0.1186], ["W", 0.8151, 0.4865, 0.0577], ["Se", 0.4831, 0.1541, 0.9949], ["Se", 0.4831, 0.1551, 0.1182], ["W", 0.9824, 0.8203, 0.0574], ["Se", 0.6506, 0.4883, 0.9957], ["Se", 0.6483, 0.4871, 0.1186], ["W", 0.9829, 0.3205, 0.0568], ["Se", 0.65, 0.9873, 0.9953], ["Se", 0.6503, 0.9885, 0.1185], ["O", 0.4221, 0.0975, 0.267], ["Nb", 0.1302, 0.6926, 0.8458], ["Nb", 0.1967, 0.5119, 0.36], ["O", 0.9845, 0.7067, 0.8233], ["O", 0.0554, 0.5511, 0.7893], ["O", 0.6015, 0.8971, 0.4256], ["O", 0.7649, 0.4561, 0.7974], ["O", 0.6138, 0.7407, 0.7644], ["O", 0.6975, 0.0574, 0.3516], ["O", 0.6555, 0.3364, 0.8943], ["Nb", 0.9143, 0.9647, 0.5289], ["O", 0.2029, 0.3929, 0.792], ["Nb", 0.8896, 0.1515, 0.3475], ["O", 0.8236, 0.4994, 0.4317], ["O", 0.1473, 0.8527, 0.3445], ["Nb", 0.0456, 0.3846, 0.8286], ["Nb", 0.1085, 0.7722, 0.512], ["O", 0.7736, 0.9956, 0.5743], ["O", 0.4872, 0.2286, 0.8041], ["Nb", 0.0765, 0.9532, 0.7294], ["Nb", 0.4773, 0.2875, 0.5604], ["Nb", 0.3306, 0.6198, 0.5283], ["O", 0.93, 0.0151, 0.3404], ["O", 0.6559, 0.3143, 0.7], ["Zr", 0.0677, 0.9639, 0.3658], ["O", 0.286, 0.7133, 0.371], ["O", 0.5538, 0.4796, 0.5585], ["Nb", 0.0289, 0.377, 0.2641], ["O", 0.0558, 0.2519, 0.8686], ["Nb", 0.7705, 0.6217, 0.4109], ["Nb", 0.4616, 0.9982, 0.5199], ["Nb", 0.6503, 0.4515, 0.667], ["O", 0.2014, 0.122, 0.3218], ["O", 0.2021, 0.2885, 0.4303], ["O", 0.6024, 0.6472, 0.4026], ["O", 0.5797, 0.669, 0.2982], ["O", 0.4337, 0.0019, 0.3604], ["O", 0.9316, 0.6343, 0.5335], ["O", 0.0404, 0.2117, 0.6661], ["Nb", 0.5891, 0.7482, 0.4569], ["O", 0.3987, 0.6358, 0.6023], ["O", 0.4548, 0.3881, 0.2828], ["O", 0.7724, 0.7581, 0.5723], ["Nb", 0.5836, 0.0544, 0.4046], ["O", 0.0778, 0.323, 0.3324], ["Nb", 0.7476, 0.3272, 0.4677], ["O", 0.0916, 0.1239, 0.756], ["Nb", 0.7472, 0.5924, 0.5471], ["Nb", 0.2706, 0.8553, 0.3913], ["O", 0.4905, 0.8718, 0.5504], ["O", 0.9649, 0.4605, 0.2185], ["O", 0.521, 0.1448, 0.5633], ["O", 0.2746, 0.9305, 0.5322], ["O", 0.2732, 0.0458, 0.8778], ["O", 0.4966, 0.3182, 0.6304], ["O", 0.4526, 0.3432, 0.3842], ["Nb", 0.7994, 0.2719, 0.7197], ["Nb", 0.7, 0.7415, 0.7129], ["O", 0.8636, 0.313, 0.8469], ["O", 0.663, 0.2442, 0.4035], ["Nb", 0.8964, 0.1526, 0.6171], ["Nb", 0.1871, 0.1771, 0.6278], ["O", 0.6447, 0.813, 0.6587], ["O", 0.1573, 0.0223, 0.6695], ["O", 0.0029, 0.1276, 0.4981], ["O", 0.6995, 0.1784, 0.7708], ["O", 0.2314, 0.0043, 0.7729], ["O", 0.2953, 0.8364, 0.8239], ["Nb", 0.9186, 0.5925, 0.7593], ["Nb", 0.3314, 0.1964, 0.2733], ["Zr", 0.6156, 0.8052, 0.5872], ["O", 0.132, 0.7669, 0.4454], ["O", 0.7755, 0.157, 0.6661], ["O", 0.6976, 0.5362, 0.3489], ["O", 0.7174, 0.6302, 0.4791], ["O", 0.284, 0.2957, 0.6892], ["O", 0.131, 0.5349, 0.8733], ["O", 0.9059, 0.35, 0.4898], ["O", 0.3555, 0.5071, 0.3562], ["O", 0.9102, 0.471, 0.7111], ["O", 0.2884, 0.1623, 0.5767], ["O", 0.0324, 0.7675, 0.7292], ["O", 0.5364, 0.6803, 0.5258], ["O", 0.5395, 0.5472, 0.6763], ["O", 0.9183, 0.2023, 0.4122], ["O", 0.2391, 0.4927, 0.6956], ["O", 0.1364, 0.7704, 0.9093], ["O", 0.7658, 0.5216, 0.6147], ["O", 0.1109, 0.4714, 0.4189], ["Nb", 0.1404, 0.2962, 0.7333], ["O", 0.7583, 0.5994, 0.7182], ["O", 0.0146, 0.0663, 0.5943], ["O", 0.6311, 0.1198, 0.48], ["O", 0.0238, 0.8912, 0.5156], ["O", 0.8663, 0.2283, 0.2832], ["Nb", 0.3512, 0.0312, 0.8255], ["O", 0.1322, 0.3316, 0.2247], ["O", 0.7657, 0.8791, 0.4859], ["O", 0.2199, 0.4429, 0.5147], ["Nb", 0.3242, 0.2336, 0.4294], ["O", 0.4051, 0.9491, 0.4485], ["O", 0.3927, 0.6775, 0.4624], ["O", 0.9704, 0.2957, 0.753], ["O", 0.2568, 0.3623, 0.6035], ["Nb", 0.685, 0.2936, 0.8363], ["O", 0.1244, 0.5449, 0.3], ["O", 0.911, 0.7906, 0.3976], ["O", 0.1991, 0.6735, 0.5341], ["O", 0.8846, 0.8862, 0.7219], ["O", 0.4072, 0.2556, 0.4899], ["O", 0.5442, 0.0763, 0.8497], ["O", 0.2167, 0.0425, 0.4164], ["O", 0.2453, 0.1836, 0.2179], ["O", 0.9524, 0.2905, 0.5795], ["Nb", 0.3554, 0.4919, 0.6515], ["Nb", 0.5208, 0.5097, 0.3357], ["Zr", 0.0565, 0.3147, 0.4701], ["O", 0.6743, 0.3774, 0.5192], ["H", 0.4441, 0.0593, 0.2954], ["H", 0.6118, 0.7608, 0.3084], ["H", 0.171, 0.2706, 0.2197], ["H", 0.9656, 0.5444, 0.2225], ["H", 0.4671, 0.2808, 0.7813], ["H", 0.1614, 0.8651, 0.9096], ["H", 0.1251, 0.2284, 0.8641], ["H", 0.5778, 0.0232, 0.8337]]}, "structure_after_r2scan": {"lattice_angstrom": [[11.424, 0.0, 0.0], [-5.712, 9.894, 0.0], [0.0, 0.0, 27.058]], "sites_fractional": [["W", 0.0901, 0.6138, 0.0562], ["Se", 0.7561, 0.2803, 0.9944], ["Se", 0.7562, 0.2802, 0.1182], ["W", 0.257, 0.9475, 0.0564], ["Se", 0.9214, 0.6123, 0.9951], ["Se", 0.9226, 0.6135, 0.1176], ["W", 0.0897, 0.1145, 0.0561], ["Se", 0.7564, 0.7807, 0.9947], ["Se", 0.7565, 0.7808, 0.1183], ["W", 0.2564, 0.4475, 0.056], ["Se", 0.9226, 0.1139, 0.9945], ["Se", 0.9237, 0.1145, 0.1181], ["W", 0.4238, 0.7808, 0.0569], ["Se", 0.0893, 0.4472, 0.9943], ["Se", 0.09, 0.4471, 0.1176], ["W", 0.423, 0.2807, 0.0561], ["Se", 0.0898, 0.9474, 0.9948], ["Se", 0.0902, 0.9482, 0.118], ["W", 0.5899, 0.6138, 0.0565], ["Se", 0.2566, 0.2809, 0.9943], ["Se", 0.2563, 0.2812, 0.1177], ["W", 0.7567, 0.9476, 0.0565], ["Se", 0.4237, 0.6147, 0.9947], ["Se", 0.4228, 0.6132, 0.1182], ["W", 0.5898, 0.1141, 0.0564], ["Se", 0.2583, 0.7808, 0.9952], ["Se", 0.2562, 0.7805, 0.1183], ["W", 0.7549, 0.4459, 0.0565], ["Se", 0.4236, 0.1141, 0.9944], ["Se", 0.4231, 0.1143, 0.1182], ["W", 0.9229, 0.7809, 0.0564], ["Se", 0.5896, 0.4474, 0.9945], ["Se", 0.5888, 0.4466, 0.1183], ["W", 0.9229, 0.2806, 0.0562], ["Se", 0.5898, 0.9473, 0.9949], ["Se", 0.5903, 0.9479, 0.1184], ["O", 0.4276, 0.1283, 0.2714], ["Nb", 0.1307, 0.6913, 0.8428], ["Nb", 0.2092, 0.5269, 0.3681], ["O", 0.0019, 0.721, 0.8081], ["O", 0.0594, 0.5473, 0.7876], ["O", 0.6286, 0.9142, 0.4314], ["O", 0.7806, 0.4548, 0.7871], ["O", 0.6472, 0.7387, 0.7644], ["O", 0.7229, 0.0615, 0.3555], ["O", 0.6603, 0.3483, 0.8833], ["Nb", 0.948, 0.9742, 0.5318], ["O", 0.2152, 0.3933, 0.7934], ["Nb", 0.9185, 0.1747, 0.3522], ["O", 0.8399, 0.5137, 0.4291], ["O", 0.1674, 0.875, 0.3459], ["Nb", 0.0546, 0.3864, 0.8287], ["Nb", 0.1287, 0.7717, 0.5145], ["O", 0.811, 0.0082, 0.579], ["O", 0.4949, 0.2234, 0.7958], ["Nb", 0.1013, 0.9519, 0.723], ["Nb", 0.4827, 0.294, 0.5484], ["Nb", 0.3528, 0.6276, 0.532], ["O", 0.9699, 0.0469, 0.3409], ["O", 0.6705, 0.3139, 0.6929], ["Zr", 0.0862, 0.9783, 0.3723], ["O", 0.3021, 0.7313, 0.3765], ["O", 0.5606, 0.4797, 0.5564], ["Nb", 0.0292, 0.4163, 0.2723], ["O", 0.0604, 0.2538, 0.8688], ["Nb", 0.7893, 0.6394, 0.4116], ["Nb", 0.4843, 0.0117, 0.5202], ["Nb", 0.638, 0.4349, 0.6624], ["O", 0.2524, 0.1718, 0.3468], ["O", 0.2276, 0.3006, 0.4355], ["O", 0.6202, 0.6639, 0.4065], ["O", 0.5973, 0.7108, 0.3036], ["O", 0.4563, 0.0187, 0.3621], ["O", 0.9455, 0.6335, 0.5343], ["O", 0.081, 0.2217, 0.6623], ["Nb", 0.6107, 0.7633, 0.4619], ["O", 0.4191, 0.6555, 0.605], ["O", 0.4745, 0.4256, 0.284], ["O", 0.7904, 0.7543, 0.5769], ["Nb", 0.6086, 0.0669, 0.4051], ["O", 0.0994, 0.3455, 0.3379], ["Nb", 0.7707, 0.3416, 0.4655], ["O", 0.1141, 0.1248, 0.7521], ["Nb", 0.765, 0.5947, 0.5471], ["Nb", 0.291, 0.878, 0.3935], ["O", 0.5274, 0.8961, 0.5513], ["O", 0.9553, 0.482, 0.2268], ["O", 0.5346, 0.1608, 0.5622], ["O", 0.2966, 0.9319, 0.5334], ["O", 0.283, 0.0545, 0.8716], ["O", 0.4708, 0.3059, 0.6288], ["O", 0.4833, 0.3801, 0.3832], ["Nb", 0.8243, 0.2804, 0.7153], ["Nb", 0.7243, 0.7433, 0.7101], ["O", 0.8706, 0.3139, 0.842], ["O", 0.6934, 0.2567, 0.4008], ["Nb", 0.9462, 0.1732, 0.6116], ["Nb", 0.2429, 0.2068, 0.6289], ["O", 0.661, 0.8187, 0.6596], ["O", 0.1972, 0.0433, 0.6661], ["O", 0.0287, 0.1214, 0.4926], ["O", 0.7146, 0.1787, 0.7633], ["O", 0.2432, 0.9908, 0.7683], ["O", 0.3025, 0.8332, 0.8278], ["Nb", 0.9328, 0.5968, 0.7506], ["Nb", 0.3479, 0.2337, 0.2859], ["Zr", 0.6441, 0.8199, 0.5881], ["O", 0.1535, 0.7727, 0.4485], ["O", 0.8249, 0.1891, 0.6569], ["O", 0.7245, 0.5766, 0.3473], ["O", 0.7315, 0.6389, 0.4807], ["O", 0.3162, 0.3209, 0.6931], ["O", 0.1361, 0.5377, 0.8719], ["O", 0.9281, 0.3709, 0.49], ["O", 0.3741, 0.5338, 0.3589], ["O", 0.9359, 0.4745, 0.7042], ["O", 0.2957, 0.1873, 0.5634], ["O", 0.0533, 0.7684, 0.7146], ["O", 0.5547, 0.6866, 0.5301], ["O", 0.5534, 0.5546, 0.6763], ["O", 0.942, 0.2172, 0.4176], ["O", 0.2496, 0.504, 0.6983], ["O", 0.0951, 0.7538, 0.9019], ["O", 0.7563, 0.4985, 0.6108], ["O", 0.1386, 0.4822, 0.4291], ["Nb", 0.1601, 0.2984, 0.7348], ["O", 0.7737, 0.5954, 0.7096], ["O", 0.0509, 0.0776, 0.5926], ["O", 0.6541, 0.1379, 0.4797], ["O", 0.0457, 0.889, 0.5198], ["O", 0.8782, 0.2599, 0.2948], ["Nb", 0.363, 0.0288, 0.8232], ["O", 0.152, 0.3913, 0.2351], ["O", 0.7805, 0.8854, 0.4962], ["O", 0.2561, 0.4516, 0.5165], ["Nb", 0.342, 0.2446, 0.4195], ["O", 0.4288, 0.9622, 0.45], ["O", 0.4158, 0.696, 0.4671], ["O", 0.9863, 0.2924, 0.7491], ["O", 0.2796, 0.3853, 0.6068], ["Nb", 0.6934, 0.2958, 0.8286], ["O", 0.1133, 0.5655, 0.3159], ["O", 0.9317, 0.8127, 0.4054], ["O", 0.2148, 0.6732, 0.539], ["O", 0.9092, 0.8877, 0.7169], ["O", 0.4376, 0.2548, 0.4795], ["O", 0.558, 0.0798, 0.8451], ["O", 0.2337, 0.0411, 0.4231], ["O", 0.2285, 0.2021, 0.2408], ["O", 0.0101, 0.2903, 0.5618], ["Nb", 0.3723, 0.514, 0.6553], ["Nb", 0.543, 0.5483, 0.3367], ["Zr", 0.0751, 0.3191, 0.4807], ["O", 0.6924, 0.3904, 0.5156], ["H", 0.461, 0.0912, 0.2965], ["H", 0.6224, 0.8047, 0.3049], ["H", 0.1772, 0.3202, 0.2336], ["H", 0.9481, 0.5338, 0.2], ["H", 0.4638, 0.2828, 0.7842], ["H", 0.0926, 0.8365, 0.9069], ["H", 0.1294, 0.2294, 0.8728], ["H", 0.5939, 0.0276, 0.8298]]}, "definitions": "The barrier for holes is the channel's valence edge less the insulator's, and that for electrons is the insulator's conduction edge less the channel's. By our own rule, the glass's valence edge passes over one filled level for every 20 anions, which in oxides usually puts it 0.2 to 0.7 eV under the highest, and with nitrogen can put it further. Its conduction edge passes over up to as many empty levels that are spread over fewer than ten atoms.", "run_times": ["r²SCAN and HSE06 on the channel in our DFT code, 2 runs (3 to 12 atoms): 24 to 45 s each on 16 vCPUs (AMD EPYC, Intel Xeon).", "melt, quench and vibrations of the glass with PET-MAD, 6 runs (100 atoms): 1,898 to 2,114 s each on 4 vCPUs (AMD EPYC).", "r²SCAN relaxation of the glass in our DFT code, 6 runs (100 atoms): 199 to 458 s each on 16 vCPUs (AMD EPYC).", "levels of the glass in our DFT code, once with HSE06 and twice with dielectric-dependent PBE0, 6 runs (100 atoms): 321 to 491 s each on 16 vCPUs (AMD EPYC, Intel Xeon).", "melt and quench of the film with PET-MAD, 16 runs (126 atoms): 1,323 to 2,198 s each on 4 vCPUs (AMD EPYC, Intel Xeon).", "relaxation of the sheet on the film with PET-MAD and D3, 16 runs (162 atoms): 362 to 617 s each on 4 vCPUs (AMD EPYC).", "r²SCAN+rVV10 relaxation of the stack in our DFT code, 16 runs (162 atoms): 83 to 494 s each on 16 vCPUs (AMD EPYC, Intel Xeon)."]}